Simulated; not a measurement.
{"series": "Rh(CH2CHCHCH2)(Cp)* + H* → Rh(CH2CHCHCH2)* + CpH* (CpH is cyclopentadiene, C5H6) (Cp is cyclopentadienyl, C5H5) on Rh(111)", "what_changes": "the layer that covers the face", "about": "These values are gathered from the members' own records, and the series may have further members that aren't given here. A pair of members is compared in the methods that have both. The methods disagree on it if two put it in opposite orders, each by more than any stated margin, and it's otherwise too close to tell if one is within that margin. Signs are counted likewise. A percentage is null where the mean size is within the margin. Agreement between methods doesn't show that they're right.", "quantities": [{"quantity": "the top above the reactants, in eV", "methods_and_checks": ["Plane-wave PAW DFT. rev-vdW-DF2 made the structures and vibrations, from starts that learned potentials proposed, and r²SCAN+rVV10, optB88-vdW and RPBE are single points on those structures. optB88-vdW is close kin to rev-vdW-DF2, so their agreement shows little. RPBE has no dispersion, so it binds large fragments too weakly, to the slab and to each other. A star marks what is adsorbed. Energies are electronic, with no zero-point energy unless they say so. PET-MAD ran with D3 dispersion. A covered cell keeps its whole layer, and no barrier to getting through that is counted. Against 15 barriers of small molecules on Ru, Rh, Ir and NiAl, derived from measurements (three are those of functionals that match molecular beams, one of them RPBE), the mean absolute error was 0.41 eV (46% of the mean size) in rev-vdW-DF2, 0.50 (55%) in r²SCAN+rVV10, 0.35 (39%) in optB88-vdW and 0.16 (18%) in RPBE. On average rev-vdW-DF2 put the 7 from the gas 0.56 eV (77%) too low, the 5 splittings on the surface 0.29 eV (31%) too low and the 3 recombinations 0.28 eV (22%) too high. In rev-vdW-DF2, 29 differences between them of over 0.2 eV (0.87 on average) were 58% off, and 86% had the right sign. So rev-vdW-DF2 missed our pass mark (0.2 eV and 25%, with differences under 50% off and 85% right in sign). RPBE met it. Trends between faces are barely tested. No measured case had a halogen, a precursor or a large ligand, or was on Mo or a silicide. That check is of clean faces. Among spectators only two values were checked, water's binding among O on Ru and CO's barrier to burning among O on Rh (with 0.44 of a layer, against the measured 0.5), and the mean absolute error was 0.18 eV (20% of the mean size) in rev-vdW-DF2, 0.33 (37%) in r²SCAN+rVV10, 0.18 (21%) in optB88-vdW and 0.27 (30%) in RPBE. These are too few for a pass."], "members": [{"member": "none", "r²SCAN+rVV10": 1.68, "optB88-vdW": 1.42, "RPBE": 1.46}, {"member": "H*, 20 in the cell, or 12.7 a nm²", "note": "Its own record lists doubts.", "rev-vdW-DF2": 0.75, "r²SCAN+rVV10": 0.8, "optB88-vdW": 0.74, "RPBE": 0.69}]}]}